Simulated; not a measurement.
{"formula": "Mg2TeSe", "space_group": "Cm", "property": "second-order optical susceptibility", "method": {"name": "r²SCAN perturbation theory to third order, for the electrons at low frequency with the ions held, on the structure from r²SCAN+rVV10", "program": "The DFT code, with our own scripts for the figures over directions", "known_error": "In our tests on 17 crystals with gaps over 1.5 eV in r²SCAN, a main entry was typically 15% from the one measured with infrared light and at worst 3 times it, in NaNO₂, and small entries were far rougher."}, "notes": ["The response has local fields but no excitons, and keeps r²SCAN's own gap, which is about 2.8 eV on its k-mesh, though a mesh can miss the band edges.", "d is half of χ⁽²⁾, in Voigt's notation with x along a, y along b and z normal to both. Symmetry, and Kleinman's at low frequency, gives the entries that aren't listed, and all change sign in the inverted crystal.", "A powder's d is Kurtz and Perry's root mean square over orientations, which ignores phase matching. The largest d is a size, without its sign.", "Miller's ratio is the powder's d over the cube of the mean linear susceptibility.", "The values leave out spin–orbit coupling.", "The remaining notes are on the crystal's structure and ground state.", "The gap in r²SCAN+rVV10 is typically 20 to 30% too narrow, by our tests.", "With spin–orbit coupling a gap in r²SCAN+rVV10 is usually too narrow, so it needn't be nearer the real one than the gap without."], "structure": {"cell": {"a": 14.476, "b": 4.377, "c": 7.567, "beta": 100.3}, "sites": [["Mg", "2a", 0, 0, 0], ["Mg", "2a", 0.2345, 0, 0.7426], ["Mg", "2a", 0.4795, 0, 0.4596], ["Mg", "2a", 0.7451, 0, 0.2121], ["Te", "2a", 0.4294, 0, 0.7971], ["Te", "2a", 0.6741, 0, 0.5307], ["Se", "2a", 0.1814, 0, 0.0488], ["Se", "2a", 0.9257, 0, 0.2862]], "relaxed_in": "r²SCAN+rVV10", "starting_structure": "a calculated one from the Alexandria database"}, "values": {"powder_d_pm_per_V": 5.22, "largest_d_with_pump_and_harmonic_polarised_alike_pm_per_V": 7.17, "light_polarised_for_that_d": "at θ = 80° from z and φ = 0° from x", "d_pm_per_V": {"d11": 6.48, "d32": -5.6, "d13": -3.77, "d33": 2.99, "d12": -2.65, "d31": 2.58}, "refractive_indices_for_light_polarised": {"at θ = 36° from z and φ = 180° from x": 2.161, "along b": 2.162, "at θ = 54° from z and φ = 0° from x": 2.163}, "miller_ratio_pm_per_V": 0.105}, "ground_state": {"method": "r²SCAN+rVV10", "program": "dft", "energy_above_hull_meV_per_atom": 26, "magnetic_order": "none"}, "run_times": {"this_property": ["r²SCAN DFPT Raman tensors and χ⁽²⁾ with their ground state (8 atoms, 108 k-points, 320-point k-mesh for the density and further k-points of its own for the field's response): 2.9 min on 16 vCPUs (AMD EPYC)."]}}